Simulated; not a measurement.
{"formula": "ScHf3Ti2", "space_group": "P-62m", "property": "Bader charges", "method": {"name": "r²SCAN, with Bader's analysis of the density", "program": "our DFT code", "known_error": "In our tests on over 100 crystals, our DFT code's and VASP's mean charges of an element differed by 0.01 e in the median, and by about 0.3 e at most, in perchlorates, where our DFT code's match a calculation with all the electrons."}, "notes": ["A Bader charge is not an oxidation state: in a salt it's usually smaller, and in an alloy it also counts how the atoms share the space.", "Our own script averages the atoms' charges, and gives any maximum of the density on a bond between two like atoms of a non-metal or metalloid to those atoms.", "Electrons between the atoms, as in an electride, count as an atom's unless the density has a maximum there.", "The values leave out spin–orbit coupling."], "caution": "The crystal's structure or ground state is in some doubt; see the notes after the results.", "values": {"mean_charges_e": {"Sc": 1.21, "Hf": -0.48, "Ti": 0.11}, "mean_basin_volumes_Å3": {"Sc": 13.1, "Hf": 25.5, "Ti": 18.5}}, "structure": {"cell": {"a": 5.455, "c": 4.914}, "sites": [["Sc", "1a", 0, 0, 0], ["Hf", "3g", 0.348, 0, 0.5], ["Ti", "2c", "1/3", "2/3", 0]], "relaxed_in": "r²SCAN", "starting_structure": "a calculated one from the Open Quantum Materials Database"}, "ground_state": {"method": "r²SCAN", "program": "our DFT code", "energy_above_hull_meV_per_atom": 49, "magnetic_order": "antiferromagnetic"}, "notes_on_the_results": {"notes": ["The remaining notes are on the crystal's structure and ground state.", "DFT often gives a metal weak moments that the real one lacks, so this one's may not be real."]}, "run_times": {"this_property": ["Our DFT code, r²SCAN single point with Bader charges (6 atoms, 810 k-points, spin-polarised): 3.4 min on 4 vCPUs (AMD EPYC)."]}}